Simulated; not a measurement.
{"formula": "FeSbS", "space_group": "P2_1/c", "property": "point defect", "of": {"defect": "Sb vacancy"}, "method": {"name": "HSE06 supercell at one k-point, with the atoms held where r²SCAN left them after a search in PBEsol, and corrected for its size", "program": "VASP 6.6.1, with our DFT code for the band gap and the permittivities, and pydefect 0.10.1 for the correction", "known_error": "This sort of defect wasn't checked systematically, but donors' levels deeper than 0.1 eV were 0.3 eV from measured ones on average, and anion vacancies' 0.5 eV."}, "notes": ["Charges from +3 to −3 were calculated, in a supercell of 72 atoms whose images lie 11.2 Å apart. There, at one mean-value k-point, away from Γ, VASP relaxed 27 defect structures with PBEsol, and then, with r²SCAN, the best at each charge that the defect held. A relaxation stops, often at its first step in the second functional, once it is predicted to gain under 4 meV more in the first or 8 meV in the second, and that gain is counted. One that runs out of steps may have up to 50 meV left. The size correction (after Kumagai and Oba) uses a static permittivity of 33 to 35 by axis.", "VASP then ran HSE06 on six of the defect's structures and on the perfect cell, with the atoms held. Those are the states that were stable in r²SCAN or might become so, and the hybrid hasn't tested any other charge. The valence-band top is the perfect cell's highest level, moved by r²SCAN's step from its k-point to the true top, and the gap of 1.3 eV is HSE06's by our DFT code. These values leave out spin–orbit coupling, which hardly changes the ground state's gap."], "caution": "Some of these results are doubtful; see the notes after them.", "structure": {"cell": {"a": 6.018, "b": 5.908, "c": 5.996, "beta": 112.19}, "sites": [["Fe", "4e", 0.1986, 0.0169, 0.1972], ["Sb", "4e", 0.3527, 0.6319, 0.1305], ["S", "4e", 0.1415, 0.137, 0.8288]], "relaxed_in": "r²SCAN", "starting_structure": "a measured one from the Crystallography Open Database"}, "values": {"stable_charges": null, "transition_levels": null}, "ground_state": {"method": "r²SCAN", "program": "our DFT code", "energy_above_hull_meV_per_atom": 114, "magnetic_order": "none"}, "notes_on_the_results": {"notes": ["Its levels in HSE06 aren't settled, since not every run finished soundly.", "Counting from the valence-band top, the study from r²SCAN's energies, in the same gap, has (+2/0) at 0.52 eV; (0/−1) at 0.65 eV; (−1/−2) at 0.88 eV.", "These further numbers aren't settled. By HSE06's own states, at +2, +1, 0, −2 and −3, (+2/−2) lies 0.55 eV below the conduction-band bottom.", "The remaining notes are on the crystal's structure and ground state.", "Without spin–orbit coupling, a narrow gap in r²SCAN of a compound of Sb, Te, Hg or Tl can be too wide as well as too narrow."]}, "run_times": {"this_property": ["Our DFT code, r²SCAN single point (12 atoms, 48 k-points): 9 s on 4 vCPUs (AMD EPYC).", "Our DFT code, HSE06 single point with band energies (12 atoms, 80 k-points, bands at 4 k-points): 2.6 min on 16 vCPUs (AMD EPYC).", "Our DFT code, HSE06 single point (12 atoms, 80 k-points): 82 s on 16 vCPUs (AMD EPYC).", "Our DFT code, r²SCAN single point with band energies (12 atoms, 96 k-points, bands at 4 k-points): 12 s on 4 vCPUs (AMD EPYC).", "Our DFT code, r²SCAN DFPT Γ-point phonons, permittivity and Born charges with their ground state (12 atoms, 120 k-points, further k-points of its own for the field's response): 58 s on 16 vCPUs (AMD EPYC).", "pydefect, finite-size charge corrections, 35 runs: 2 to 3 s each on 4 vCPUs, summing to 80 s.", "Its runs, timed or not, include those on the perfect crystal, and the semilocal search for the defect's structures."]}}